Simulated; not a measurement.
{"formula": "Sb4Se3", "space_group": "R-3m", "property": "lattice thermal conductivity", "of": {"temperature_K": 600}, "method": {"name": "the phonons' Boltzmann equation with three-phonon, four-phonon and isotope scattering but none by electrons, and wave-like tunnelling between branches, on forces from r²SCAN+rVV10", "program": "The DFT code, phono3py 4.13 and FourPhonon 1.3, with our own scripts for the force constants", "known_error": "In our tests near 300 K, some in PBEsol, crystals that were too anharmonic for this method or had imaginary modes came out at 0.3 to 4 times the measured value."}, "notes": ["An element's sites are numbered in the order in which the structure lists them.", "The supercells' electrons are smeared by 0.2 eV, which weakens any anomaly that comes from the Fermi surface.", "Wavevectors q are in the reciprocal axes of the conventional cell.", "The values leave out spin–orbit coupling."], "caution": "Some of these results are doubtful; see the notes after them.", "structure": {"cell": {"a": 4.119, "c": 40.618}, "sites": [["Sb", "6c", 0, 0, 0.147], ["Sb", "6c", 0, 0, 0.2885], ["Se", "3a", 0, 0, 0], ["Se", "6c", 0, 0, 0.4153]], "relaxed_in": "r²SCAN+rVV10", "starting_structure": "a calculated one from the Alexandria database"}, "values": {"conductivity_W_per_m_K": null}, "ground_state": {"method": "r²SCAN+rVV10", "program": "dft", "energy_above_hull_meV_per_atom": 21, "magnetic_order": "none"}, "notes_on_the_results": {"notes": ["The conductivity isn't settled, since at 600 K the calculated widths of its phonons are on average 17.7% of their frequencies, counting none as over 100%, and we trust this perturbation theory only up to 8%. The fitted force constants give no imaginary phonon.", "Much of the heat would pass by tunnelling between modes, which this method overestimates in a crystal of weakly bound layers, chains or molecules. The solution itself came to 0.67 W/(m K), as a mean over directions. That and the figures below may be far off, and count as no values. In our tests, crystals that were too anharmonic mostly came out at 0.4 to 0.9 times their measured conductivities, but CuI at 4 times. The force constants were fitted to the forces in 114 randomly displaced supercells, without the long-range forces of Born charges, which need a gap.", "By direction, the solution came to 0.85 W/(m K) in the plane of a and b, and 0.30 along c. The lowest isn't settled, since much of it is tunnelling between modes, which this method overestimates across weakly bound layers or chains.", "In r²SCAN+rVV10 the crystal has no gap, or one of under 0.1 eV. Heat that electrons carry, which is most of a good metal's, is left out, and so is their scattering of phonons. In our test, InAs, InSb and black phosphorus, whose calculated gaps are under 0.1 eV, came within 13% of their measured conductivities. Cu, TiC and θ-TaN came within 15% of the lattice's part in published calculations that have that scattering, but W was 4 times as high. Al was about 2 to 3.5 times as high as published even without it. TiN, HfN, TaC and NbC, which were checked for their high values, were 4 to 9 times as high as published lattice parts.", "The heat capacity is 1.45 MJ/(m³ K). In displacements as large as classical thermal motion's, the cubic forces are 28% of the harmonic ones. The strongest bonds set that figure, which says little of a loosely held atom. Over all the modes, most of which carry little heat, the phonons' widths are on average 17.7% of their frequencies. Four-phonon collisions make 24% of the scattering of those that carry the heat.", "Half of the heat is carried by phonons below 39 cm⁻¹, and nine tenths below 102, in a spectrum that reaches 196. Half is carried by free paths of over 3.5 nm, in modes that hold 3.4% of the heat capacity. Half is carried by phonons that are faster than 1.4 km/s, and half by those that live longer than 2.5 ps. These medians follow whichever modes still carry the heat, so more scattering can raise them.", "By frequency, in steps of 20 cm⁻¹ from zero, the shares of the heat are 20, 32, 24, 9, 5, 3, 2 and 2%, with 4% above 160. By branch, counted from the lowest at each wavevector, the first 6 carry 24, 16, 12, 8, 8 and 10%, and the other 15 together 22%.", "These are the 8 modes with the largest shares of the heat on this mesh of 1,521 wavevectors, each with its number of equivalent wavevectors, its frequency, speed and lifetime, and their joint share: branch 3 at q = (0, 0, 1/3), ×2, 6 cm⁻¹, 2.3 km/s, 85 ps, 2.0%; branch 1 at q = (1/13, 0, 0), ×6, 13 cm⁻¹, 2.0 km/s, 9.2 ps, 1.7%; branch 1 at q = (1/13, 0, 1/3), ×6, 11 cm⁻¹, 1.7 km/s, 13 ps, 1.7%; branch 2 at q = (1/13, 0, 0), ×6, 14 cm⁻¹, 2.0 km/s, 7.8 ps, 1.4%; branch 2 at q = (1/13, 0, 1/3), ×6, 13 cm⁻¹, 1.8 km/s, 11 ps, 1.4%; branch 3 at q = (0, 1/13, 1/3), ×6, 25 cm⁻¹, 3.3 km/s, 2.8 ps, 1.2%; branch 3 at q = (1/13, 0, 0), ×6, 26 cm⁻¹, 3.2 km/s, 2.5 ps, 1.2%; branch 1 at q = (0, 0, 1/3), ×2, 5 cm⁻¹, 1.9 km/s, 72 ps, 1.1%. The modes nearest Γ also stand for the longer waves that the mesh misses, so their shares, and those of the lowest frequencies, depend on the mesh. The four-phonon rates are sampled at random, so the lifetime and share of a mode that is scattered mostly that way can be far off.", "It would be 25% higher without four-phonon scattering, the same with one isotope of each element, and 2% lower by relaxation times, which treat every collision as resisting the flow. Tunnelling between modes gives 42% of it, or 0.28 W/(m K), which is left out of the shares of the heat above. In grains of 100 nm, whose walls scatter every phonon, it is 0.64 W/(m K), or 96% as much. Of the heat in those grains, tunnelling aside, half is carried below 41 cm⁻¹ and nine tenths below 107, and the lowest three branches carry 50%. Tunnelling isn't calculated again for the mean values without four-phonon scattering, with one isotope of each element and in grains, but is held at 0.28 W/(m K).", "By the fitted force constants, the lowest optical mode at Γ is 27 cm⁻¹, moving the atoms mostly perpendicular to c, with 94% of its kinetic energy on Sb (63% on Sb1 and 31% on Sb2); and the lowest mode of the waves that double the cell, at q = (0, 0, 3/2), is 16 cm⁻¹, moving the atoms mostly perpendicular to c, with 64% of its kinetic energy on Sb (64% on Sb2) and 36% on Se (24% on Se2 and 12% on Se1). Under 40 cm⁻¹ the fit can be off by tens of cm⁻¹, and can hide a weak instability.", "At 600 K its phonons are strongly damped. Heat then also shifts their frequencies, which is left out, and can change the value by a third or more.", "A separate calculation of its harmonic spectrum, by frozen waves, found no imaginary mode at its own wavevectors.", "The remaining notes are on the crystal's structure and ground state.", "The ground state's bands, in r²SCAN+rVV10, touch or overlap only slightly, and that functional can close a real gap."]}, "run_times": {"this_property": ["Drawing of randomly displaced supercells: 1 s on 4 vCPUs (AMD EPYC).", "r²SCAN+rVV10 single point, 118 runs: from 11 s (28 atoms, 24 k-points) to 50 s (35 atoms, 54 k-points) on 16 vCPUs (AMD EPYC), summing to 44 min.", "phono3py and FourPhonon, phonon Boltzmann transport with three-phonon scattering and randomly sampled four-phonon processes, after a fit of force constants to given forces (7 atoms, 1,521 three-phonon q-points): 4.0 min on 16 vCPUs (Intel Xeon).", "Together these used 13 vCPU-hours."]}}